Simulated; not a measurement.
{"formula": "LaCoRhP2", "space_group": "I-4m2", "property": "relaxed structure and formation energy", "method": {"name": "r²SCAN", "program": "dft", "known_error": "On magnetic metals in our tests, it missed measured formation enthalpies by 0.08 eV per atom and volumes by 2% on average. Its competing phases and elements may have used any of our builds. Put on one zero, their energies agreed within 0.13 meV per atom in nine of ten, but about one magnetic run in fifty ended in another state."}, "notes": ["The hull is built from a list of measured and predicted phases of these elements, in the same method. Most of those were relaxed by a learned potential and then loosely by DFT, which in a few left the potential's cell as it was.", "In our tests the cohesive energies of 22 transition metals missed by 0.4 eV per atom on average, and a compound carries its elements' errors in proportion.", "The states at the Fermi level are averaged over about 0.1 eV.", "Our list of phases has no other structure of this formula, so none was compared.", "r²SCAN puts the magnetic metals Cr, Fe and Co too low in energy beside many of their compounds, so one that has been made can seem unstable, most of all where that element is among its competing phases. In our tests, the formation energies of CoSb, Co₂P, Zr₂Co, HfCo₂, FeGe, FeSi and Cr₃Si lay about 0.1 to 0.2 eV per atom above measured ones, but those of Pt's alloys with Cr or Fe (CrPt₃, FePt, FePt₃ and Fe₃Pt) lay about as far below.", "r²SCAN can give a metal moments that are too large, or that the real one lacks, and can choose the wrong order."], "structure": {"cell": {"a": 3.907, "c": 11.217}, "sites": [["La", "2a", 0, 0, 0], ["Co", "2c", 0, 0.5, 0.25], ["Rh", "2d", 0, 0.5, 0.75], ["P", "4e", 0, 0, 0.357]], "relaxed_in": "r²SCAN", "before_relaxation": {"source": "a calculated one from the Alexandria database", "space_group": "I-4m2", "cell": {"a": 4.037, "c": 10.034}, "sites": [["La", "2a", 0, 0, 0], ["Co", "2c", 0, 0.5, 0.25], ["Rh", "2d", 0, 0.5, 0.75], ["P", "4e", 0, 0, 0.3711]]}}, "values": {"formation_energy_eV_per_atom": -1.08, "energy_above_hull_meV_per_atom": 43, "cohesive_energy_eV_per_atom": 5.25, "band_gap_eV": 0.0, "states_at_fermi_level_per_eV_per_atom": 0.49, "unenhanced_sommerfeld_coefficient_mJ_per_K2_per_mol_of_atoms": 1.15, "density_g_per_cm3": 7.04, "volume_Å3_per_atom": 17.12, "magnetic_order": "antiferromagnetic", "kind_of_order_is_decided_in_this_method": true, "net_moment_μB_per_formula_unit": 0.0, "dimensions_of_bonding": 3, "is_polar": false, "nearest_neighbours_Å": {"Co–P": 2.29, "Rh–P": 2.29, "La–P": 3.19}, "neighbours": {"La": "8 P at 3.19 Å, 4 Co at 3.42 Å, 4 Rh at 3.42 Å and 4 La at 3.91 Å [LaP₈ cube; 2 more P at 4.00 Å]", "Co": "4 P at 2.29 Å, 4 Rh at 2.76 Å and 4 La at 3.42 Å [CoP₄ tetrahedron, angles 106 to 117°]", "Rh": "4 P at 2.29 Å, 4 Co at 2.76 Å and 4 La at 3.42 Å [RhP₄ tetrahedron, angles 106 to 117°]", "P": "2 Co at 2.29 Å, 2 Rh at 2.29 Å and 4 La at 3.19 Å"}, "shortest_distances_of_other_pairs_Å": {"Co–Co": 3.91, "Rh–Rh": 3.91}, "lowest_mixture_of_other_formulas": [{"formula": "LaCo2P2", "space_group": "I4/mmm", "share_of_atoms": 0.5, "formation_energy_eV_per_atom": -1.01, "structure_is_from": "the Materials Project"}, {"formula": "Rh2P", "space_group": "Fm-3m", "share_of_atoms": 0.3, "formation_energy_eV_per_atom": -0.844, "structure_is_from": "the Materials Project"}, {"formula": "LaP", "space_group": "Fm-3m", "share_of_atoms": 0.2, "formation_energy_eV_per_atom": -1.823, "structure_is_from": "the Materials Project"}], "energy_above_that_mixture_meV_per_atom": 43}, "notes_on_the_results": {"notes": ["DFT reaches this structure both by itself and after a learned potential has taken the relaxation's first steps. No distortion of lower symmetry was looked for, except any that an order of spins or orbitals brings, so the crystal may be unstable against one.", "Through its 8 P, La shares faces with 4 La, edges with 4 La, 4 Co and 4 Rh, and corners with 8 Co and 8 Rh. Through its 4 P, Co shares edges with 4 La and 4 Rh, and corners with 8 La and 4 Co (Co–P–Co 117°). Through its 4 P, Rh shares edges with 4 La and 4 Co, and corners with 8 La and 4 Rh (Rh–P–Rh 117°).", "The formation energy is relative to double hcp La, ferromagnetic fcc Co (lower in r²SCAN than its usual form), fcc Rh and black P (measured enthalpies usually start from red P or else from white P, which lies higher)."]}, "run_times": {"relaxation_and_ground_state": ["The learned potential PET-OMat, first guess at the structure, which DFT may not use (5 atoms): 12 s on 4 vCPUs (AMD EPYC).", "r²SCAN single point, 12 runs: from 7 s (5 atoms, 512 k-points, light settings) to 72 s (10 atoms, 256 k-points, spin-polarised, light settings) on 4 vCPUs, summing to 3.8 min.", "r²SCAN single point, 3 runs (10 atoms, spin-polarised): from 13 s (640 k-points) to 19 s (288 k-points, light settings) on 16 vCPUs (AMD EPYC), summing to 46 s.", "r²SCAN relaxation, 4 runs (5 atoms, spin-polarised): from 22 s (200 k-points, 8 steps) to 28 s (512 k-points, 6 steps) on 4 vCPUs (Intel Xeon), summing to 94 s.", "r²SCAN relaxation, 2 runs (spin-polarised, 5 steps): 15 s (5 atoms, 972 k-points) and 18 s (10 atoms, 256 k-points) on 16 vCPUs (AMD EPYC).", "r²SCAN single point with band energies (10 atoms, 640 k-points, bands at 207 k-points, spin-polarised): 30 s on 16 vCPUs (AMD EPYC).", "Together these used 51 vCPU-minutes."]}}